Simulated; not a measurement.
{"material": "amorphous Sb₄₀In₁₂Te₂₇Se₂₁", "family": "selector and phase-change alloys", "design": {"base": "Sb", "second": "Te", "second_percent": 27, "third": "In", "third_percent": 12, "fourth": "Se", "fourth_percent": 21}, "nominal_atomic_percent": {"In": 12.0, "Sb": 40.0, "Se": 21.0, "Te": 27.0}, "method": "One cell of this glass, which learned potentials quenched from the melt and DFT then relaxed. One cell's values scatter about the glass's. The melts were cooled under a load, which was chosen to bring six trial glasses near their measured densities. So fast a quench leaves more disorder than a real glass has, and the composition may really crystallise or unmix. The cells were relaxed in r²SCAN+rVV10 at one k-point, without spin, first by VASP and then more tightly by our DFT code, which moved this cell's atoms by up to 1.01 Å. The density, the neighbours, the spectrum and HSE06's levels are our DFT code's, of the cells as it left them. The moduli, the formation energy and any dielectric constant are VASP's, of the cells as VASP had left them. A cell counts as relaxed if no force is over 0.15 eV/Å. A learned potential proposes how the ions follow a strain or a field, and directions in which it slides are pinned. That can leave one cell's modulus a fifth too high. The moduli are Voigt's averages, an upper bound. Neighbours are counted within 0.4 Å of the sum of their covalent radii but not across four-membered rings, and their means are over the atoms. The mean bond length averages each kind of bond's median. The formation energy is from the elements' crystals and molecules, whose runs had their own cutoff and k-meshes, with no correction. The electrons' responses are plain r²SCAN's. The spectrum is our DFT code's, of independent electrons on a 2×2×2 mesh, with the empty bands raised by HSE06's shift. Tauc's line is fitted where α is 100,000 to 400,000 per cm. The index is at 1550 nm, from that spectrum alone. The index leaves out the defects' absorption, below the Tauc gap or under 0.25 eV in r²SCAN. From that cut up to the foot of the range of Tauc's fit, or to 0.2 eV above the cut if that is higher, ε₂ is capped by a curve of Tauc's form, (1 − cut/E)², which is scaled to meet the spectrum there, so that ε₂ falls to zero with no step. That shape is a choice. The cut, and the share of ε₂ that the cap keeps, are the whole glass's. A nearly gapless cell's index can be a fifth from the others'. In plain r²SCAN this cell's gap is 0.60 eV at Γ, but 0.39 eV on the spectrum's mesh, so a gap at Γ overstates its band gap.", "check_against_measurements": {"summary": "Against measurements on chalcogenide films and glasses, this method's mean error, and its root-mean-square error in a change, were: density 3% low and 4% (32 cases, and 1 with no value); Young's modulus 14% low and 20% (32 cases); index 7% high and 11% (18 cases); dielectric constant κ 4% high and 24% (8 cases, and 2 with no value); Tauc gap 22% low and 29% (27 cases). Over amorphous materials of all sorts, they were 1% high and 2% for 50 bond lengths, and 1% high and 13% for 53 coordination numbers. Between like materials the Tauc gap did no better than predicting no change. There were too few cases to judge dielectric constant κ. No formation energy or thermal conductivity was compared. The check didn't have the cap on the spectrum, or our DFT code's relaxation, spectra and levels, so the errors with those are untested.", "properties": {"density": {"bar": "met", "least_change_taken_as_resolved": "10%"}, "Young's modulus": {"bar": "missed, with an error in a change of 20%, against a bar of 13% and 44% for predicting no change", "least_change_taken_as_resolved": "22%"}, "refractive index": {"bar": "missed, with an error in a change of 11%, against a bar of 3.5% and 22% for predicting no change", "least_change_taken_as_resolved": "13%"}, "mean bond length": {"bar": "missed, with an error in a change of 2.7% among films, against a bar of 2% and 22% for predicting no change", "least_change_taken_as_resolved": "4%"}, "mean coordination number": {"bar": "missed, with an error in a change of 13% (15% among films), against a bar of 10% and 69% for predicting no change", "least_change_taken_as_resolved": "17%"}}, "failed": {"Tauc gap, between like materials": "an error in a change of 29%, against a bar of 9% and 24% for predicting no change"}}, "atoms_in_the_cell": {"In": 12, "Sb": 40, "Se": 21, "Te": 27}, "density_g_per_cm3": 5.748, "youngs_modulus_gpa": null, "mean_coordination": 2.88, "mean_bond_length_angstrom": 2.813, "formation_energy_ev_per_atom": -0.114, "static_dielectric_constant": null, "refractive_index": 4.563, "tauc_gap_ev": 0.676, "bulk_modulus_gpa": null, "shear_modulus_gpa": null, "electronic_dielectric_constant": null, "hse06_gap_between_levels_at_gamma_ev": 0.804, "failures": [], "structure_from_the_learned_potential": {"cubic_cell_side_angstrom": 14.646, "positions_angstrom": {"In": [[1.342, 2.152, 10.258], [5.344, 1.631, 0.631], [8.272, 4.26, 2.607], [10.446, 13.932, 12.734], [8.741, 8.531, 5.822], [7.897, 8.731, 1.106], [1.946, 5.166, 5.392], [1.097, 13.171, 9.864], [13.608, 5.542, 13.511], [12.395, 4.585, 4.077], [10.398, 5.628, 7.54], [8.429, 12.095, 5.146]], "Sb": [[9.421, 10.293, 11.1], [5.226, 8.318, 11.436], [2.59, 3.434, 14.487], [11.765, 11.52, 2.962], [1.245, 11.144, 11.861], [7.546, 11.387, 9.192], [3.589, 1.951, 5.161], [10.468, 5.433, 11.611], [1.977, 13.618, 6.056], [11.92, 2.598, 0.88], [11.253, 7.096, 3.215], [14.153, 5.939, 9.421], [13.699, 9.615, 10.783], [10.994, 1.729, 9.66], [11.798, 13.02, 6.938], [4.699, 5.431, 10.881], [12.476, 9.505, 13.847], [8.755, 0.363, 2.339], [6.561, 2.063, 3.284], [2.266, 9.227, 7.104], [5.522, 10.074, 2.169], [5.113, 13.806, 3.678], [6.65, 5.266, 7.13], [14.169, 2.775, 2.736], [13.579, 9.427, 1.917], [1.307, 9.194, 4.126], [14.215, 8.513, 8.009], [13.74, 0.527, 6.783], [8.84, 1.641, 12.567], [3.372, 14.499, 12.434], [6.954, 0.905, 10.527], [5.346, 6.741, 4.903], [7.198, 5.376, 13.271], [2.31, 9.231, 14.423], [3.369, 5.992, 13.359], [7.541, 1.386, 6.205], [11.323, 2.041, 6.813], [5.995, 8.963, 8.748], [0.371, 13.451, 3.626], [0.947, 11.373, 1.211]], "Se": [[13.919, 0.47, 9.757], [3.548, 6.74, 6.865], [1.454, 2.805, 6.39], [0.839, 11.835, 7.602], [12.457, 3.786, 11.914], [8.239, 7.202, 8.164], [11.174, 7.618, 5.814], [7.648, 0.29, 14.523], [12.633, 4.308, 6.815], [13.143, 0.563, 4.066], [8.556, 6.87, 3.049], [11.572, 6.996, 9.772], [5.362, 5.564, 0.441], [8.984, 4.234, 0.065], [10.266, 13.936, 4.983], [8.641, 4.319, 5.756], [9.588, 10.176, 3.616], [5.34, 2.509, 7.123], [7.911, 7.864, 13.226], [10.44, 2.702, 3.096], [7.138, 12.561, 2.604]], "Te": [[14.464, 6.826, 4.897], [2.388, 4.6, 9.342], [0.538, 7.195, 11.76], [3.266, 7.98, 2.339], [6.166, 9.506, 5.281], [3.729, 13.736, 0.805], [14.259, 12.576, 13.686], [6.186, 13.451, 6.407], [5.914, 13.087, 11.498], [3.788, 4.238, 3.49], [3.301, 0.248, 9.425], [9.051, 14.473, 8.74], [4.71, 10.6, 14.009], [3.429, 9.907, 9.808], [10.132, 10.651, 0.294], [4.82, 2.292, 12.467], [8.2, 11.893, 13.126], [1.918, 0.872, 2.163], [11.556, 12.162, 10.705], [11.771, 14.441, 0.639], [9.631, 10.67, 7.461], [9.041, 3.813, 9.556], [13.248, 11.129, 5.31], [3.34, 11.656, 4.393], [0.828, 1.763, 13.038], [11.339, 6.948, 14.339], [0.559, 5.163, 1.122]]}}, "structure_relaxed_by_dft": {"cubic_cell_side_angstrom": 14.857, "positions_angstrom": {"In": [[1.383, 2.027, 10.242], [5.302, 1.991, 0.66], [8.454, 4.283, 3.186], [10.538, 14.299, 13.017], [8.875, 8.67, 5.915], [7.848, 7.96, 0.637], [1.898, 5.305, 5.365], [1.312, 13.26, 9.703], [13.846, 5.849, 13.609], [12.485, 4.596, 4.257], [10.648, 5.816, 7.852], [8.688, 12.31, 5.466]], "Sb": [[9.51, 10.667, 11.396], [5.534, 8.444, 11.806], [2.631, 3.543, 14.444], [11.725, 11.793, 3.0], [1.329, 11.356, 11.856], [7.675, 11.804, 9.461], [3.437, 2.065, 5.103], [10.82, 5.465, 11.796], [2.035, 13.646, 5.792], [12.01, 2.738, 1.026], [11.312, 7.138, 3.555], [14.507, 5.979, 9.488], [14.094, 9.76, 10.599], [11.256, 1.676, 9.821], [12.022, 13.217, 7.078], [5.318, 5.632, 10.975], [12.637, 9.907, 13.961], [8.637, 0.333, 2.324], [6.624, 2.095, 3.499], [2.494, 9.254, 7.023], [5.469, 9.892, 2.257], [5.209, 13.968, 3.897], [6.778, 5.315, 7.377], [14.362, 2.922, 2.796], [13.615, 9.801, 1.834], [1.36, 9.423, 4.277], [14.67, 8.573, 7.983], [14.005, 0.504, 6.856], [8.887, 1.795, 12.929], [3.306, 14.709, 12.641], [7.151, 0.974, 10.744], [5.469, 6.732, 5.112], [6.914, 4.334, 14.167], [2.313, 9.53, 14.498], [3.455, 6.039, 13.165], [7.511, 1.51, 6.311], [11.555, 2.002, 6.988], [6.214, 9.285, 9.122], [0.207, 13.647, 3.549], [0.879, 11.64, 1.079]], "Se": [[14.252, 0.277, 9.785], [3.528, 6.702, 6.96], [1.374, 2.985, 6.381], [1.003, 11.913, 7.467], [12.928, 3.93, 12.077], [8.353, 7.267, 8.21], [11.404, 7.772, 6.068], [7.567, 0.4, 14.739], [12.769, 4.353, 6.961], [13.37, 0.711, 4.148], [8.625, 6.946, 3.567], [11.697, 7.173, 10.009], [5.165, 6.073, 0.311], [8.986, 4.988, 0.635], [10.478, 14.169, 5.201], [8.76, 4.227, 6.092], [9.514, 10.417, 3.745], [5.258, 2.594, 7.057], [7.589, 6.042, 12.257], [10.648, 2.746, 3.348], [7.262, 12.913, 2.742]], "Te": [[14.771, 6.966, 4.427], [2.221, 4.627, 9.784], [0.527, 7.453, 11.748], [3.182, 8.207, 2.29], [6.096, 9.451, 5.528], [3.805, 14.212, 0.727], [14.452, 12.766, 13.674], [6.305, 13.512, 6.552], [6.129, 13.382, 11.75], [3.643, 4.303, 3.399], [3.425, 0.209, 9.455], [9.282, 14.59, 9.1], [4.767, 10.874, 14.409], [3.592, 9.72, 10.106], [10.298, 10.804, 0.306], [4.777, 2.264, 12.419], [8.348, 12.215, 13.501], [1.83, 0.859, 2.124], [11.684, 12.431, 11.179], [12.03, 14.818, 0.582], [9.746, 10.788, 7.7], [9.402, 3.806, 9.779], [13.356, 11.368, 5.29], [3.478, 11.75, 3.915], [0.926, 1.701, 13.091], [11.578, 7.251, 14.461], [0.642, 5.207, 0.895]]}}, "structure_as_vasp_had_left_it": {"cubic_cell_side_angstrom": 14.831, "positions_angstrom": {"In": [[1.531, 2.141, 10.342], [5.228, 1.829, 0.788], [8.373, 4.271, 2.891], [10.528, 14.166, 13.043], [8.857, 8.63, 5.848], [7.887, 8.157, 0.562], [1.931, 5.369, 5.519], [1.234, 13.374, 9.819], [13.842, 5.798, 13.599], [12.521, 4.566, 4.198], [10.495, 5.686, 7.705], [8.616, 12.28, 5.378]], "Sb": [[9.592, 10.572, 11.353], [5.476, 8.138, 11.644], [2.607, 3.519, 14.563], [11.79, 11.713, 3.05], [1.279, 11.385, 11.877], [7.668, 11.623, 9.422], [3.44, 2.102, 5.178], [10.771, 5.495, 11.807], [2.073, 13.683, 5.906], [12.076, 2.656, 0.978], [11.277, 7.072, 3.432], [14.26, 6.171, 9.454], [13.928, 9.819, 10.789], [11.124, 1.666, 9.804], [12.004, 13.166, 7.111], [4.834, 5.303, 10.861], [12.681, 9.84, 13.926], [8.677, 0.33, 2.403], [6.606, 2.088, 3.536], [2.31, 9.456, 7.206], [5.458, 9.9, 2.253], [5.161, 13.943, 3.86], [6.721, 5.37, 7.362], [14.379, 2.809, 2.819], [13.65, 9.663, 1.885], [1.325, 9.323, 4.053], [14.406, 8.786, 8.075], [13.956, 0.522, 6.877], [8.918, 1.699, 12.906], [3.4, 14.619, 12.644], [7.127, 0.909, 10.743], [5.4, 6.8, 5.094], [7.16, 4.781, 13.452], [2.321, 9.473, 14.409], [3.418, 6.015, 13.274], [7.537, 1.535, 6.382], [11.462, 1.978, 6.957], [6.104, 9.156, 9.038], [0.291, 13.577, 3.608], [0.927, 11.526, 1.161]], "Se": [[14.249, 0.509, 9.805], [3.553, 6.871, 7.038], [1.361, 3.004, 6.463], [0.904, 12.013, 7.566], [12.859, 3.926, 12.019], [8.327, 7.32, 8.217], [11.334, 7.675, 5.976], [7.602, 0.381, 14.78], [12.711, 4.312, 6.938], [13.354, 0.631, 4.142], [8.593, 6.883, 3.375], [11.738, 7.123, 9.887], [5.394, 5.899, 0.214], [9.07, 4.668, 0.313], [10.501, 14.084, 5.171], [8.689, 4.314, 6.017], [9.56, 10.349, 3.692], [5.276, 2.631, 7.116], [7.88, 6.988, 12.192], [10.592, 2.758, 3.217], [7.245, 12.819, 2.811]], "Te": [[14.672, 6.983, 4.718], [2.373, 4.72, 9.543], [0.558, 7.418, 11.756], [3.184, 8.131, 2.152], [6.142, 9.51, 5.477], [3.806, 13.907, 0.759], [14.446, 12.734, 13.789], [6.294, 13.593, 6.559], [6.078, 13.287, 11.729], [3.599, 4.367, 3.474], [3.464, 0.23, 9.499], [9.208, 14.501, 9.053], [4.849, 10.711, 14.281], [3.442, 9.905, 9.847], [10.387, 10.822, 0.302], [4.849, 2.21, 12.581], [8.347, 12.085, 13.45], [1.926, 0.766, 2.148], [11.703, 12.432, 11.05], [11.961, 14.684, 0.674], [9.738, 10.76, 7.633], [9.262, 3.824, 9.805], [13.412, 11.306, 5.332], [3.528, 11.653, 4.212], [0.918, 1.752, 13.121], [11.558, 7.216, 14.426], [0.587, 5.207, 0.996]]}}, "notes_on_the_results": {"why_null": "Values of youngs_modulus_gpa, bulk_modulus_gpa, shear_modulus_gpa, electronic_dielectric_constant and static_dielectric_constant that aren't known to be sound are left out."}, "run_times": ["melt and quench on a learned NEP in LAMMPS, and an anneal on PET-MAD-S 1.6, 6 runs (100 atoms): 1,339 to 1,765 s each on 4 vCPUs (AMD EPYC).", "r²SCAN+rVV10 relaxation in our DFT code, 6 runs (100 atoms): 91 to 233 s each on 8 vCPUs (AMD EPYC).", "r²SCAN optical spectrum and HSE06 levels in our DFT code, 6 runs (100 atoms): 119 to 323 s each on 16 vCPUs (AMD EPYC, Intel Xeon)."]}